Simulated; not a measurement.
{"formula": "BaPtSi4", "space_group": "C2/m", "property": "orbital make-up of the electronic states", "method": {"name": "r²SCAN, with Löwdin's projections of the states", "program": "our DFT code", "known_error": "In our tests on 61 crystals, our DFT code and VASP agreed within 0.05 eV on a centre and 1 point on a share nine times in ten, but another choice of orbitals often changes a share by 10 to 60% of itself, and typically moves a centre by 0.1 eV, or by 0.3 for an early metal's d and 0.7 for a metal's p."}, "notes": ["Our DFT code projects the states on free atoms' orbitals, made orthogonal by Löwdin's method, and our own script averages over energy, so counts and shares are approximate.", "A shell's centre is the mean energy of the middle 80% of its filled states, over all its element's atoms, and its marks are the means around their 10% and 90% points. Its count includes its share of the bonds, so a formally empty shell has one too.", "Energies are from the Fermi level, and states are counted down to −12 eV, or −17 for Ba 5p and Si 3p. A shell may have gaps between its marks, so its centre is a mean and needn't be a level. Weight in a distant band can pull a mark far out, and the centre too.", "Densities of states are of both spins, and are converged to about 5%, except beside narrow peaks and in dips. Those at the Fermi level are averaged over about 0.1 eV, so beside a steep edge they take in its tail.", "The rest of the states lies in shells that aren't named, such as most elements' outer s, or in no orbital, as between the atoms. Most metals' empty p shells aren't projected on, so their neighbours' counts and shares take in part of that weight.", "The empty d shell of Ba is projected on for the shares, and not for the counts.", "The d shell of Ba is wide enough to take in part of the neighbours' states, so its weight at the Fermi level can be too high.", "These states are calculated without spin–orbit coupling, which would split Ba 5p and Pt 5d."], "values": {"filled_shells": {"Ba 5p": {"electrons_per_atom": 5.9, "centre_eV": -13.44, "lower_mark_eV": -13.9, "upper_mark_eV": -10.7}, "Pt 5d": {"electrons_per_atom": 9.0, "centre_eV": -4.27, "lower_mark_eV": -6.2, "upper_mark_eV": -2.3}, "Si 3p": {"electrons_per_atom": 2.9, "centre_eV": -4.13, "lower_mark_eV": -9.7, "upper_mark_eV": -1.1}}, "states_at_the_fermi_level_per_eV_per_atom": 0.17, "mean_states_per_eV_per_atom_in_ranges_from_the_fermi_level": {"−1.5 to 0 eV": 0.29, "−0.3 to 0 eV": 0.19, "0 to 0.3 eV": 0.16, "0 to 1.5 eV": 0.33}, "shares_at_the_fermi_level_percent": {"Si 3p": 49, "Pt 5d": 14, "Ba 5d": 11, "the rest": 26}, "states_at_the_fermi_level_per_eV_per_atom_of_its_element": {"Ba 5d": 0.12, "Pt 5d": 0.14, "Si 3p": 0.13}}, "structure": {"cell": {"a": 10.644, "b": 6.06, "c": 8.643, "beta": 119.47}, "sites": [["Ba", "4i", 0.1802, 0, 0.7771], ["Pt", "4i", 0.4704, 0, 0.201], ["Si", "4g", 0, 0.2419, 0], ["Si", "4i", 0.2195, 0, 0.1883], ["Si", "8j", 0.1379, 0.2065, 0.3714]], "relaxed_in": "r²SCAN", "starting_structure": "a calculated one from the Alexandria database"}, "ground_state": {"method": "r²SCAN", "program": "our DFT code", "energy_above_hull_meV_per_atom": 110, "magnetic_order": "none"}, "notes_on_the_results": {"notes": ["Within 1.5 eV of the Fermi level the density of states, per eV and atom and averaged over about 0.1 eV, is highest (0.47) at +1.35 eV. Within 1.5 eV of the Fermi level it is lowest (0.16) at +0.10 eV."]}, "run_times": {"this_property": ["Our DFT code, r²SCAN single point with density of states, 2 runs (12 atoms, 7×7×7 k-mesh, 13×13×13 k-mesh for the density of states): 61 s to 1.9 min each on 16 vCPUs (Intel Xeon).", "Of these, the runs added for the analysis of the shells (methods run: r²SCAN) used 30 vCPU-minutes.", "Of these, the runs added for the analysis of the Fermi level (methods run: r²SCAN) used 16 vCPU-minutes.", "A calculation may also rest on runs that weren't added for it."]}}